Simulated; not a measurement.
{"formula": "SrCu2Sb2", "space_group": "P4/nmm", "property": "Bader charges", "method": {"name": "r²SCAN, with Bader's analysis of the density", "program": "our DFT code", "known_error": "In our tests on over 100 crystals, our DFT code's and VASP's mean charges of an element differed by 0.01 e in the median, and by about 0.3 e at most, in perchlorates, where our DFT code's match a calculation with all the electrons."}, "notes": ["Sites are numbered by element in the order of the structure's list, and are given only where an element's atoms differ by 0.05 e or more.", "A Bader charge is not an oxidation state: in a salt it's usually smaller, and in an alloy it also counts how the atoms share the space.", "Our own script averages the atoms' charges, and gives any maximum of the density on a bond between two like atoms of a non-metal or metalloid to those atoms.", "Electrons between the atoms, as in an electride, count as an atom's unless the density has a maximum there.", "The values leave out spin–orbit coupling."], "caution": "The crystal's structure or ground state is in some doubt; see the notes after the results.", "structure": {"origin_choice": 2, "cell": {"a": 4.557, "c": 10.798}, "sites": [["Sr", "2c", 0.25, 0.25, 0.2372], ["Cu", "2a", 0.75, 0.25, 0], ["Cu", "2c", 0.25, 0.25, 0.6328], ["Sb", "2b", 0.75, 0.25, 0.5], ["Sb", "2c", 0.25, 0.25, 0.8708]], "relaxed_in": "r²SCAN", "starting_structure": "a calculated one from the Materials Project"}, "values": {"mean_charges_e": {"Sr": 1.42, "Cu": -0.13, "Sb": -0.58}, "charges_of_unlike_sites_e": {"Cu1": -0.07, "Cu2": -0.19, "Sb1": -0.36, "Sb2": -0.8}, "mean_basin_volumes_Å3": {"Sr": 19.5, "Cu": 16.7, "Sb": 29.6}}, "ground_state": {"method": "r²SCAN", "program": "our DFT code", "energy_above_hull_meV_per_atom": 0, "magnetic_order": "none"}, "notes_on_the_results": {"notes": ["The remaining notes are on the crystal's structure and ground state.", "Learned potentials relaxed some other structures of this formula and put them higher, and DFT didn't calculate them, so one may still be lower."]}, "run_times": {"this_property": ["Our DFT code, r²SCAN single point with Bader charges (10 atoms, 384 k-points): 65 s on 4 vCPUs (Intel Xeon)."]}}